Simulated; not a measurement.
{"formula": "K2PaTeO6", "space_group": "P4mm", "property": "orbital make-up of the electronic states", "method": {"name": "r²SCAN, with Löwdin's projections of the states", "program": "our DFT code", "known_error": "In our tests on 61 crystals, our DFT code and VASP agreed within 0.05 eV on a centre and 1 point on a share nine times in ten, but another choice of orbitals often changes a share by 10 to 60% of itself, and typically moves a centre by 0.1 eV, or by 0.3 for an early metal's d and 0.7 for a metal's p."}, "notes": ["Our DFT code projects the states on free atoms' orbitals, made orthogonal by Löwdin's method, and our own script averages over energy, so counts and shares are approximate.", "A shell's centre is the mean energy of the middle 80% of its filled states, over all its element's atoms, and its marks are the means around their 10% and 90% points. Its count includes its share of the bonds, so a formally empty shell has one too.", "What a shell has below the lowest energy that is counted, as in the 2s bands of N, O and F, is left out, so its count can be short.", "Energies are from the Fermi level, and states are counted down to −12 eV, or −17 for K 3p and Te 5s. A shell may have gaps between its marks, so its centre is a mean and needn't be a level. Weight in a distant band can pull a mark far out, and the centre too.", "In reality the 5f states of Pa are much changed by spin–orbit coupling and by correlation, which are left out, so their figures are only a rough guide.", "Densities of states are of both spins, and are converged to about 5%, except beside narrow peaks and in dips. Those at the Fermi level are averaged over about 0.1 eV, so beside a steep edge they take in its tail.", "The empty d shell of K isn't projected on, though those of Ca, Sr and Ba are. So the other atoms' figures take in part of that weight, and can read up to about a fifth higher than they would beside one of those three.", "The rest of the states lies in shells that aren't named, such as most elements' outer s, or in no orbital, as between the atoms. Most metals' empty p shells aren't projected on, so their neighbours' counts and shares take in part of that weight.", "The d shell of Pa is wide enough to take in part of the neighbours' states, so its weight in the filled states and at the Fermi level can be too high.", "These states are calculated without spin–orbit coupling, which would split Te 5p.", "The remaining notes are on the crystal's structure and ground state.", "Few compounds of Pa have been made, so a missing competing phase is likelier than usual."], "caution": "The crystal's structure or ground state is in some doubt; see the notes after the results.", "structure": {"cell": {"a": 5.954, "c": 4.3}, "sites": [["K", "2c", 0.5, 0, 0], ["Pa", "1a", 0, 0, 0.4941], ["Te", "1b", 0.5, 0.5, 0.5148], ["O", "1a", 0, 0, 0.9944], ["O", "1b", 0.5, 0.5, 0.9623], ["O", "4d", 0.2574, 0.2574, 0.4939]], "relaxed_in": "r²SCAN", "starting_structure": "a calculated one from the Alexandria database"}, "values": {"filled_shells": {"K 3p": {"electrons_per_atom": 6.0, "centre_eV": -13.47, "lower_mark_eV": -13.6, "upper_mark_eV": -13.4}, "Pa 6d": {"electrons_per_atom": 1.7, "centre_eV": -4.68, "lower_mark_eV": -6.6, "upper_mark_eV": -3.5}, "Pa 5f": {"electrons_per_atom": 1.5, "centre_eV": -3.6, "lower_mark_eV": -5.3, "upper_mark_eV": -1.7}, "Te 5s": {"electrons_per_atom": 1.2, "centre_eV": -9.42, "lower_mark_eV": -12.5, "upper_mark_eV": -0.3}, "Te 5p": {"electrons_per_atom": 1.5, "centre_eV": -6.44, "lower_mark_eV": -7.5, "upper_mark_eV": -4.2}, "O 2p": {"electrons_per_atom": 4.8, "centre_eV": -3.73, "lower_mark_eV": -6.2, "upper_mark_eV": -2.3}}, "states_at_the_fermi_level_per_eV_per_atom": 0.14, "mean_states_per_eV_per_atom_in_ranges_from_the_fermi_level": {"−1.5 to 0 eV": 0.067, "−0.3 to 0 eV": 0.17, "0 to 0.3 eV": 0.11, "0 to 1.5 eV": 0.067}, "shares_at_the_fermi_level_percent": {"O 2p": 46, "Te 5s": 21, "Pa 5f": 15, "Te 5p": 6, "Pa 6d": 2, "the rest": 10}, "states_at_the_fermi_level_per_eV_per_atom_of_its_element": {"Pa 6d": 0.024, "Pa 5f": 0.21, "Te 5s": 0.3, "Te 5p": 0.089, "O 2p": 0.11}}, "ground_state": {"method": "r²SCAN", "program": "our DFT code", "energy_above_hull_meV_per_atom": 64, "magnetic_order": "none"}, "notes_on_the_results": {"notes": ["Within 1.5 eV of the Fermi level the density of states, per eV and atom and averaged over about 0.1 eV, is highest (0.18) at −0.20 eV. It stays above half of that from −0.53 to +0.88 eV. Within 1.5 eV of the Fermi level it is lowest (0.000) at +1.30 eV.", "The remaining notes are on the crystal's structure and ground state.", "By the formula's charges, its Te has a partly filled s shell, so in the real crystal those ions may split into two valences and open a gap. In our tests BaBiO₃, SrBiO₃ and BiO₂ were metals with one Bi site, but had gaps in lower forms with two."]}, "run_times": {"this_property": ["Our DFT code, r²SCAN single point with density of states (10 atoms, 288 k-points, 1,815-point k-mesh for the density of states): 40 s on 16 vCPUs (Intel Xeon)."]}}